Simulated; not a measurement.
{"formula": "Ca2YbSbO6", "space_group": "Pc", "property": "magnetic ordering temperature, exchange couplings and magnons", "method": {"name": "r²SCAN fit to collinear orders' energies, with a classical Monte Carlo", "program": "The DFT code and UppASD 6.0.2", "known_error": "Our tests had too few crystals with such spins to give its error."}, "notes": ["These values belong to the calculated collinear order, which may well not be the real one, and another order would have others.", "The couplings are from the energies of collinear orders, with the relaxed crystal held. 17 runs were made, in cells of up to 40 atoms. The k-meshes have 36 to 72 points.", "The Curie–Weiss temperature is much rougher than an ordering temperature, and can have the wrong sign where couplings compete.", "With the same couplings, quantum spins S would have mean-field and Curie–Weiss temperatures (S + 1)/S times as large as these classical ones.", "The remaining notes are on the crystal's structure and ground state.", "r²SCAN binds trivalent Yb too weakly, by about 0.6 eV for each Yb atom beyond its usual error, and divalent YbCl₂ by 0.4, in our tests against measurement. It also puts Yb's filled 4f levels too high, which narrows the gap of a compound of divalent Yb or closes it.", "Beside the open 4f shell of trivalent Ce, Eu or Yb, the gap in r²SCAN usually opens at the 4f levels, and was 4 to 8 times too narrow in our tests on five oxides.", "With spin–orbit coupling a gap in r²SCAN is usually too narrow, so it needn't be nearer the real one than the gap without.", "r²SCAN can choose the wrong magnetic order, or give one to a crystal that really has none."], "caution": "The crystal's structure or ground state is in some doubt; see the notes after the results.", "structure": {"cell": {"a": 5.533, "b": 5.817, "c": 9.692, "beta": 123.83}, "sites": [["Ca", "2a", 0, 0.2017, 0], ["Ca", "2a", 0.2292, 0.2515, 0.7437], ["Yb", "2a", 0.4483, 0.3055, 0.4763], ["Sb", "2a", 0.7349, 0.2394, 0.2501], ["O", "2a", 0.009, 0.4923, 0.8401], ["O", "2a", 0.0891, 0.0659, 0.3107], ["O", "2a", 0.395, 0.4089, 0.2132], ["O", "2a", 0.5092, 0.0571, 0.6705], ["O", "2a", 0.6231, 0.3289, 0.024], ["O", "2a", 0.822, 0.1733, 0.4776]], "relaxed_in": "r²SCAN", "starting_structure": "a guess, made by putting other elements into another crystal's structure, and relaxing or resizing it with learned potentials"}, "values": {"curie_temperature_K": null}, "ground_state": {"method": "r²SCAN", "program": "dft", "energy_above_hull_meV_per_atom": 0, "magnetic_order": "ferromagnetic", "kind_of_order_is_decided_in_this_method": false}, "notes_on_the_results": {"notes": ["Because of the f moments of Yb, none of the figures below is given as a value.", "They are fitted to E = −Σ J e·e over pairs of unit vectors, so a positive J favours parallel spins. There are 7 couplings, out to 8.0 Å, which take in those of longer bonds. The fit has no separate term for one bond within that reach, at 8.03 Å, so its coupling is either missing or taken in by others. The fit misses the energies by 0.00 meV per spin, where those energies span 0.20 meV per spin. The spins are Yb 1.0 μB, by the orders' net moments. Spin–orbit coupling is left out, and the functional describes the f moments of Yb badly, so what follows may be far from the truth.", "The chief couplings in meV, each with the first atom's number of such neighbours: Yb–Yb +0.03 (2 at 5.35 Å), +0.06 (2 at 5.42 Å), +0.03 (2 at 5.53 Å), 0.00 (2 at 5.82 Å), +0.01 (2 at 6.01 Å), +0.01 (2 at 6.07 Å), 0.00 (2 at 8.03 Å).", "All of one atom's couplings add up to: Yb +0.26 meV.", "In the model this order is stable against every small turn, so no spiral, canting or other order lies lower.", "In a classical Monte Carlo (UppASD) it orders at 0.75 K, against 1.0 K in mean field. The Curie–Weiss temperature is +1.0 K for these classical spins.", "Magnons, by UppASD's linear spin-wave theory without anisotropy: their band is 0.80 meV wide, and the stiffness D of ħω = Dq² is 2.4 meV Å², the geometric mean of three principal values that run from 1.5 to 3.9. That is an exchange stiffness A of 0.01 pJ/m.", "The remaining notes are on the crystal's structure and ground state.", "The magnetic order is undecided, since the lowest states are too close to rank with confidence."]}, "run_times": {"this_property": ["r²SCAN single point, 17 runs (spin-polarised): from 24 s (20 atoms, 72 k-points) to 90 s (40 atoms, 40 k-points) on 16 vCPUs (Intel Xeon), summing to 16 min.", "UppASD, classical Heisenberg Monte Carlo temperature scan with the model's ground state and spin waves (2 spins and 14 couplings per cell, supercells of some thousands of spins): 14 s on 16 vCPUs (Intel Xeon).", "Together these used 4.4 vCPU-hours."]}}